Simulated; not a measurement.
{"material": "amorphous SiO₂/largely crystalline HfO₂ with an oxide layer of 75% Ti and 25% Tb", "family": "dipole layers between amorphous silica and largely crystalline hafnia", "design": {"dopant": "Tb", "codopant": "Ti", "share": 75}, "added_cations_1e14_per_cm2": {"Tb": 1.81, "Ti": 5.44}, "method": "Learned potentials made this structure. NEP89 quenched the two films, and PET-MAD relaxed them, and then, with every mass set to 25 u, melted the middle of the stack at 5000 K, held it at 3200 K for 4.5 ps, cooled it to 1400 K in 9 ps and then to 100 K, and relaxed it. r²SCAN in our DFT code at 500 eV (PAW, Γ point, dipole correction) then relaxed it for up to 12 steps, towards 0.12 eV/Å. Atoms tagged 0 stayed where the potentials put them, and those tagged 2 moved as one body. The undoped stacks' and crystalline oxides' values were calculated beforehand in our DFT code, with the same PAW files. A threshold shift is the vacuum step of a blank, which is the same stack with a layer of HfO₂, less this stack's. The learned potential is poor for open 4f shells, so it melted Y in place of Tb, and only the DFT relaxation tells the two apart. There Tb is trivalent, with its 4f electrons held in the core, so their levels are left out of the gap.", "check_against_measurements": "This method missed its check: for six elements, differences between mean shifts were 0.32 V off, where 0.25 was allowed and predicting no change gives 0.44. That supports a large change's direction, and not its size. The other quantities are unchecked. No measured shift was compared for Tb. Measured with Ti alone, in other stacks: about +0.25 V for 1 nm of its oxide (Maeng et al., Applied Physics Letters 96, 082905, 2010).", "limits": "There is no silicon channel, gate metal or fixed charge, and the layer was put at the interface by hand. The potentials have no explicit long-range electrostatics. PET-MAD's energies favour large dipoles more than r²SCAN's do, so it probably exaggerates differences between layers. The slab's free faces can set its gap. The melt's height is fixed by an assumed volume for each oxide, which the added thickness mostly repeats.", "note": "This is one small glass. Its step scatters from glass to glass by 0.6 to 1.2 V, depending on the layer, so only the mean of many is a prediction. A state's shares are as our DFT code divides it among the atoms, and another division would give other shares.", "caution": "Some of these results are doubtful; see the notes after them.", "zero_of_the_shifts": "The blank only adds HfO₂ to HfO₂, which should shift nothing, yet its vacuum step lies 0.26 ± 0.05 V from that of the stack with no layer, for an unknown cause. So the zero of these shifts is unsure by about that much, and those from the blank were mostly more negative than the measured ones. This layer's mean shift is negative from the blank and positive from the stack with no layer, so the calculation doesn't show which way it moves a threshold.", "threshold_shift_of_all_cells_V": {"mean": -0.127, "standard_error": 0.06, "cells": 128, "mean_from_the_stack_with_no_layer": 0.138}, "r2SCAN": {"vacuum_step_hafnia_less_silica_eV": 0.124, "slab_gap_eV": 2.987, "highest_filled_state_shares": {"O": 0.93, "Si": 0.0, "Hf": 0.05, "Tb": 0.01, "Ti": 0.0}, "lowest_empty_state_shares": {"O": 0.2, "Si": 0.0, "Hf": 0.02, "Tb": 0.01, "Ti": 0.77}, "threshold_shift_V": -1.075, "largest_force_left_eV_per_angstrom": 0.077, "dopants": {"Tb": {"effective_coordination_number": 5.05, "oxygen_bond_angstrom": 2.266, "share_of_its_oxygens_on_Si": 0.67, "share_of_its_oxygens_on_Hf": 0.33}, "Ti": {"effective_coordination_number": 4.09, "oxygen_bond_angstrom": 1.847, "share_of_its_oxygens_on_Si": 0.41, "share_of_its_oxygens_on_Hf": 0.5}}, "Si_O_Si_bridges": 42, "oxygens_on_one_Si": 12, "O_O_bonds": 0}, "structure_from_the_learned_potentials": {"cell_angstrom": [10.5, 10.5, 29.0], "elements": "O O O O Si O O Si O O O Si O O Si O O Si O O O O O O O O O O Si O Si O Si O O Si O Si O O O O Si O Si O O Si O O Si Si Si O O Si O O O O O Si Si O Si Si O Si Si Si O O O O O O O O O O Hf Hf Hf Hf Hf O Hf O O Hf Hf O O O O O O O O Hf O O O Hf Hf O Hf O O Hf Hf O Hf O O Hf O O O O O O Hf O O Hf Hf Hf O O Hf Hf Hf O Hf O O O O O O O O O O Tb Ti O Ti O O O O Tb O O Ti Ti Ti O O O O Ti O O O", "tags": "01000010101100001000110010110110011101110110101010101000111111100011011021212121222121112212122222112212122111122221211112211211211122221111122111111111111111111111111", "positions_angstrom": [[1.927, 1.31, 7.693], [8.772, 0.094, 13.621], [3.949, 4.829, 5.922], [0.362, 1.265, 5.572], [1.901, 1.433, 6.06], [4.692, 8.739, 5.438], [6.514, 6.284, 12.509], [2.369, 4.428, 6.052], [1.481, 2.277, 12.532], [0.579, 6.617, 7.496], [10.028, 8.751, 16.324], [5.387, 5.242, 11.921], [9.398, 4.539, 7.273], [5.057, 4.369, 8.122], [8.849, 8.543, 6.117], [2.846, 0.21, 5.546], [1.51, 10.241, 11.509], [0.757, 1.27, 8.809], [10.086, 7.746, 5.396], [2.122, 8.178, 5.917], [7.146, 1.833, 15.55], [0.592, 6.264, 12.104], [7.41, 8.107, 5.485], [7.438, 3.297, 8.498], [5.368, 2.346, 10.021], [5.612, 6.641, 6.731], [4.934, 7.878, 9.528], [2.442, 8.013, 10.166], [5.364, 5.053, 6.692], [1.495, 2.072, 15.005], [6.009, 8.929, 14.958], [6.166, 9.104, 7.556], [8.04, 3.655, 7.021], [0.501, 6.919, 14.759], [0.142, 5.341, 9.614], [10.26, 6.445, 10.747], [9.86, 1.13, 8.005], [1.679, 1.384, 11.266], [2.937, 1.556, 10.262], [0.518, 1.971, 10.205], [2.357, 2.89, 5.498], [8.476, 8.089, 12.942], [8.079, 6.584, 12.537], [6.804, 4.389, 6.21], [0.741, 2.884, 13.856], [1.598, 4.3, 7.507], [4.078, 8.448, 12.066], [5.981, 8.136, 6.248], [4.276, 0.664, 12.179], [1.528, 5.65, 5.297], [4.489, 1.12, 10.649], [9.491, 1.085, 6.418], [6.004, 3.657, 9.31], [8.904, 10.156, 5.966], [3.611, 9.394, 7.744], [0.962, 7.053, 5.978], [4.849, 4.384, 13.166], [10.433, 8.096, 10.384], [8.676, 6.313, 11.027], [0.732, 10.071, 9.166], [6.183, 4.606, 10.612], [7.862, 9.593, 12.733], [3.921, 7.557, 10.766], [8.875, 8.168, 7.692], [4.966, 9.235, 8.635], [0.256, 5.11, 8.011], [4.124, 6.025, 11.201], [0.172, 5.825, 13.642], [3.306, 9.262, 6.144], [1.278, 9.084, 10.371], [5.061, 10.44, 9.667], [8.444, 2.309, 6.198], [2.698, 6.626, 23.641], [2.802, 0.256, 19.985], [2.694, 1.377, 23.644], [7.91, 9.864, 11.133], [6.195, 9.066, 23.7], [9.891, 2.783, 19.54], [4.442, 1.416, 21.69], [4.918, 2.698, 17.739], [9.696, 5.255, 22.169], [4.446, 2.669, 23.274], [0.947, 7.918, 23.271], [9.557, 4.397, 18.121], [7.944, 7.919, 23.271], [4.51, 0.314, 17.962], [1.044, 6.782, 19.534], [9.617, 0.288, 20.03], [7.945, 1.419, 21.689], [0.946, 2.668, 23.272], [1.046, 1.606, 19.596], [2.696, 9.067, 23.703], [2.634, 8.046, 19.761], [0.947, 4.14, 21.883], [0.942, 1.418, 21.688], [2.696, 3.818, 23.701], [9.694, 6.623, 23.642], [7.943, 6.668, 21.687], [5.932, 4.412, 16.079], [2.85, 9.429, 18.237], [6.194, 6.625, 23.641], [9.696, 3.814, 23.695], [4.53, 8.259, 18.049], [2.698, 0.005, 22.175], [9.473, 9.697, 18.138], [6.195, 1.376, 23.644], [6.195, 5.255, 22.17], [6.143, 9.995, 16.211], [9.636, 5.578, 19.979], [7.974, 6.979, 19.584], [4.536, 1.658, 19.577], [7.945, 9.392, 21.884], [6.196, 0.005, 22.174], [9.696, 9.063, 23.695], [6.196, 3.817, 23.698], [8.014, 1.785, 19.593], [4.443, 6.666, 21.684], [8.996, 5.718, 13.602], [6.231, 8.045, 19.878], [2.828, 2.823, 19.616], [6.266, 5.541, 19.995], [4.445, 4.14, 21.884], [4.445, 7.917, 23.272], [1.362, 2.54, 17.666], [7.931, 3.141, 18.027], [7.946, 2.669, 23.272], [6.182, 9.462, 18.391], [6.232, 4.291, 18.234], [4.446, 9.39, 21.885], [1.021, 5.25, 18.184], [2.74, 4.231, 18.063], [4.448, 6.855, 19.587], [9.697, 0.005, 22.172], [0.949, 9.391, 21.885], [2.696, 5.254, 22.171], [7.945, 4.141, 21.882], [6.118, 0.243, 20.046], [2.721, 5.526, 20.046], [6.212, 2.847, 19.854], [9.911, 8.059, 19.335], [9.61, 4.913, 16.283], [9.696, 1.373, 23.644], [0.945, 6.666, 21.687], [6.817, 7.598, 15.259], [7.866, 8.332, 17.923], [8.898, 9.5, 9.298], [4.596, 3.939, 15.052], [1.963, 9.141, 13.958], [1.226, 8.428, 15.691], [6.432, 9.603, 13.502], [2.218, 10.124, 16.291], [1.785, 7.828, 17.33], [4.494, 1.986, 15.13], [8.668, 6.837, 16.008], [9.651, 2.638, 13.953], [0.979, 4.464, 13.852], [5.532, 1.397, 16.378], [1.153, 1.138, 16.494], [3.557, 9.611, 13.343], [9.823, 0.882, 16.332], [4.395, 8.864, 14.758], [0.907, 0.042, 18.28], [3.169, 4.322, 16.06], [8.735, 1.382, 14.908], [4.439, 5.379, 18.205], [7.802, 0.383, 18.156], [7.88, 5.736, 17.988]]}, "structure_after_r2SCAN": {"cell_angstrom": [10.5, 10.5, 29.0], "elements": "O O O O Si O O Si O O O Si O O Si O O Si O O O O O O O O O O Si O Si O Si O O Si O Si O O O O Si O Si O O Si O O Si Si Si O O Si O O O O O Si Si O Si Si O Si Si Si O O O O O O O O O O Hf Hf Hf Hf Hf O Hf O O Hf Hf O O O O O O O O Hf O O O Hf Hf O Hf O O Hf Hf O Hf O O Hf O O O O O O Hf O O Hf Hf Hf O O Hf Hf Hf O Hf O O O O O O O O O O Tb Ti O Ti O O O O Tb O O Ti Ti Ti O O O O Ti O O O", "tags": "01000010101100001000110010110110011101110110101010101000111111100011011021212121222121112212122222112212122111122221211112211211211122221111122111111111111111111111111", "positions_angstrom": [[1.927, 1.31, 7.693], [9.258, 0.21, 13.613], [3.949, 4.829, 5.922], [0.362, 1.265, 5.572], [1.901, 1.433, 6.06], [4.692, 8.739, 5.438], [6.843, 6.39, 12.542], [2.369, 4.428, 6.052], [1.837, 2.53, 12.357], [0.579, 6.617, 7.496], [10.905, 9.025, 16.2], [5.695, 5.383, 11.926], [9.398, 4.539, 7.273], [5.057, 4.369, 8.122], [8.849, 8.543, 6.117], [2.846, 0.21, 5.546], [1.317, 10.388, 11.609], [0.757, 1.27, 8.809], [10.086, 7.746, 5.396], [2.122, 8.178, 5.917], [7.888, 2.077, 15.525], [0.942, 6.375, 11.99], [7.41, 8.107, 5.485], [7.438, 3.297, 8.498], [5.378, 2.441, 10.003], [5.612, 6.641, 6.731], [4.937, 7.861, 9.479], [2.632, 8.254, 10.495], [5.364, 5.053, 6.692], [2.22, 2.335, 14.817], [6.63, 9.073, 14.955], [6.166, 9.104, 7.556], [8.04, 3.655, 7.021], [1.156, 7.231, 14.55], [0.25, 5.327, 9.606], [10.466, 6.462, 10.732], [9.86, 1.13, 8.005], [1.753, 1.444, 11.242], [3.035, 1.326, 10.265], [0.632, 2.068, 10.157], [2.357, 2.89, 5.498], [8.786, 8.316, 12.668], [8.401, 6.757, 12.6], [6.804, 4.389, 6.21], [1.307, 3.125, 13.777], [1.598, 4.3, 7.507], [4.728, 8.632, 12.013], [5.981, 8.136, 6.248], [4.664, 0.814, 12.175], [1.528, 5.65, 5.297], [4.636, 1.141, 10.617], [9.491, 1.085, 6.418], [6.042, 3.727, 9.308], [8.904, 10.156, 5.966], [3.611, 9.394, 7.744], [0.962, 7.053, 5.978], [5.298, 4.41, 13.122], [10.588, 8.103, 10.311], [8.923, 6.28, 11.11], [0.816, 10.109, 9.206], [6.318, 4.741, 10.536], [8.245, 9.858, 12.673], [4.144, 7.688, 10.892], [8.875, 8.168, 7.692], [4.966, 9.235, 8.635], [0.256, 5.11, 8.011], [4.345, 6.173, 11.387], [0.666, 6.052, 13.589], [3.306, 9.262, 6.144], [1.346, 9.189, 10.501], [5.195, 10.463, 9.621], [8.444, 2.309, 6.198], [3.626, 6.92, 23.483], [3.707, 0.522, 19.828], [3.621, 1.67, 23.486], [8.194, 10.263, 11.114], [7.123, 9.36, 23.542], [10.822, 3.048, 19.318], [5.37, 1.71, 21.532], [5.713, 2.98, 17.599], [10.624, 5.549, 22.012], [5.374, 2.963, 23.116], [1.875, 8.212, 23.113], [10.436, 4.695, 17.959], [8.872, 8.213, 23.113], [5.373, 0.579, 17.847], [1.941, 7.043, 19.382], [10.525, 0.575, 19.865], [8.873, 1.713, 21.531], [1.874, 2.962, 23.114], [1.962, 1.864, 19.441], [3.624, 9.36, 23.545], [3.518, 8.316, 19.594], [1.875, 4.434, 21.725], [1.87, 1.711, 21.53], [3.624, 4.111, 23.543], [10.622, 6.917, 23.484], [8.871, 6.962, 21.529], [6.743, 4.642, 15.912], [3.73, 9.683, 18.086], [7.122, 6.919, 23.483], [10.624, 4.108, 23.537], [5.428, 8.533, 17.926], [3.626, 0.299, 22.017], [10.369, 9.99, 18.014], [7.123, 1.67, 23.486], [7.123, 5.549, 22.012], [6.928, 10.182, 16.122], [10.528, 5.855, 19.818], [8.872, 7.245, 19.44], [5.42, 1.939, 19.451], [8.873, 9.685, 21.726], [7.124, 0.299, 22.016], [10.624, 9.357, 23.537], [7.124, 4.111, 23.54], [8.918, 2.079, 19.426], [5.371, 6.96, 21.526], [9.472, 6.056, 13.667], [7.146, 8.327, 19.753], [3.716, 3.1, 19.544], [7.178, 5.821, 19.828], [5.373, 4.433, 21.726], [5.373, 8.211, 23.114], [2.382, 2.721, 17.508], [8.833, 3.427, 17.857], [8.874, 2.963, 23.114], [7.078, 9.731, 18.287], [7.117, 4.56, 18.042], [5.374, 9.683, 21.727], [1.917, 5.475, 18.071], [3.648, 4.49, 17.983], [5.359, 7.123, 19.436], [10.625, 0.298, 22.014], [1.877, 9.685, 21.727], [3.624, 5.548, 22.013], [8.873, 4.435, 21.724], [7.021, 0.539, 19.898], [3.645, 5.807, 19.884], [7.108, 3.129, 19.657], [10.815, 8.317, 19.161], [10.514, 5.259, 16.134], [10.624, 1.666, 23.486], [1.872, 6.96, 21.529], [7.565, 7.804, 15.091], [8.756, 8.614, 17.776], [9.016, 9.529, 9.301], [5.33, 4.102, 15.004], [2.697, 9.404, 13.801], [2.054, 8.644, 15.547], [6.827, 9.855, 13.482], [3.084, 10.376, 16.118], [2.654, 8.062, 17.168], [5.216, 2.139, 15.061], [9.466, 7.17, 15.929], [10.233, 2.814, 13.949], [1.504, 4.706, 13.767], [6.277, 1.601, 16.304], [2.023, 1.373, 16.326], [4.348, 9.778, 13.363], [10.664, 1.112, 16.243], [5.026, 8.884, 14.851], [1.809, 0.278, 18.135], [3.936, 4.587, 15.966], [9.427, 1.505, 14.898], [5.34, 5.658, 18.049], [8.682, 0.658, 18.01], [8.75, 6.018, 17.828]]}, "notes_on_the_results": {"known_limit": "Where our DFT code holds a lanthanide's 4f shell in the core, it uses pslibrary's PAW files with an added f projector. That projector was set by agreement with VASP, so a repeat in VASP isn't wholly independent. "}, "run_times": ["melt and quench of 2 cells with the learned potential PET-MAD, 64 runs (167 atoms): 2,082 to 5,155 s each on 4 vCPUs (AMD EPYC, Intel Xeon).", "r²SCAN relaxation in our DFT code, 128 runs (167 atoms): 120 to 1,335 s each on 16 vCPUs (AMD EPYC, Intel Xeon).", "HSE06 single point in our DFT code, 4 runs (167 atoms): 457 to 1,070 s each on 16 vCPUs (AMD EPYC, Intel Xeon)."]}